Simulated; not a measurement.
{"formula": "EuSi", "space_group": "Cmcm", "property": "Bader charges", "method": {"name": "r²SCAN, with Bader's analysis of the density", "program": "our DFT code", "known_error": "In our tests on over 100 crystals, our DFT code's and VASP's mean charges of an element differed by 0.01 e in the median, and by about 0.3 e at most, in perchlorates, where our DFT code's match a calculation with all the electrons."}, "notes": ["A Bader charge is not an oxidation state: in a salt it's usually smaller, and in an alloy it also counts how the atoms share the space.", "Our own script averages the atoms' charges, and gives any maximum of the density on a bond between two like atoms of a non-metal or metalloid to those atoms.", "Electrons between the atoms, as in an electride, count as an atom's unless the density has a maximum there.", "The remaining notes are on the crystal's structure and ground state.", "r²SCAN puts Eu's filled 4f levels too high, which narrows the gap of a compound of divalent Eu or closes it, and its volume can be 5% too small.", "r²SCAN can choose the wrong magnetic order in a metal."], "structure": {"cell": {"a": 4.577, "b": 11.075, "c": 3.937}, "sites": [["Eu", "4c", 0, 0.1419, 0.25], ["Si", "4c", 0, 0.4345, 0.25]], "relaxed_in": "r²SCAN", "starting_structure": "a calculated one from the Materials Project"}, "values": {"mean_charges_e": {"Eu": 1.18, "Si": -1.18}, "mean_basin_volumes_Å3": {"Eu": 22.1, "Si": 27.8}}, "ground_state": {"method": "r²SCAN", "program": "our DFT code", "energy_above_hull_meV_per_atom": 0, "magnetic_order": "ferromagnetic"}, "run_times": {"this_property": ["Our DFT code, r²SCAN single point with Bader charges (4 atoms, 2,160 k-points, spin-polarised): 46 s on 16 vCPUs (AMD EPYC)."]}}